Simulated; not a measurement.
{"step": "AlH(CH3)2F* → AlH(CH3)2* + F*", "face": "RuAl(110)", "about": "Part of a network of reactions for the thermal atomic layer deposition of RuAl on itself. The slab was cut from the crystal at rev-vdW-DF2's lattice (a = 2.993 Å), and is 6.3 Å thick, with its lowest 50% of atoms held and Al and Ru outermost. In rev-vdW-DF2 its surface energy is 42% above that of the lowest face that was tried, (100), at chemical potentials midway between those of the film's equilibria with its two neighbouring solids. In rev-vdW-DF2's tests of this slab with Cl, CO and an adatom, a finer k-mesh than the energies' moved an energy of adsorption by up to 0.007 eV (0.4%), a wider cell (where the site was the same) by 0.01 eV (0.6%), and more held layers by 0.05 eV (2.7%), where the percentages are of those energies' mean size. The clean slab has no moment in rev-vdW-DF2, but r²SCAN+rVV10 has a magnetic state that is 1 meV an atom lower, which isn't used.", "method": "Plane-wave PAW DFT in our DFT code. rev-vdW-DF2 made the structures and vibrations, from starts that learned potentials proposed, and r²SCAN+rVV10, optB88-vdW and RPBE are single points on those structures. optB88-vdW is close kin to rev-vdW-DF2, so their agreement shows little, and RPBE has no dispersion, so it binds large fragments too weakly. A star marks what is adsorbed. Each fragment is alone in its cell on a clean face, where a film that grows is crowded and rough. Energies are electronic, with no zero-point energy unless they say so. The slab is Al32Ru32, with its lowest 32 atoms held, in a cell of 1.01 nm² by 25 Å, with a dipole correction. Its k-mesh is 2×2 shifted for structures and 3×3 for energies, which are extrapolated from a Gaussian smearing of 0.2 eV. Each energy had a search for lower electronic states. rev-vdW-DF2's also tested for a magnet, and the other methods have spin only where it found one. Wavenumbers are with the slab held still, so by the reduced mass the stretch of a bond to one of its atoms is too low, by up to about half where that atom is much the lighter. Reactants and products are each at their lowest found, and apart, from runs that aren't among those timed here. For a metal complex that any cycle doses, a whole silane, H2, O2, O3 and N2O, that is only among the forms in which it lands from the gas. Atoms count as bonded within 1.22 times the sum of their covalent radii plus 0.1 Å, and hollows of different stacking aren't told apart.", "search": "The learned potential PET-MAD began 18 scans and 40 guesses with the bonds half made, and refined the lowest, which it also tried at 24 other places. Another learned potential climbed from 32 copies of the lowest tops. DFT tried 4 of the lowest paths, and a lower one may exist. Moves between sites and conformers are taken to be faster than the step. One calculator jumped between all these structures, which is the likely cause of any warning on its trajectory's energy.", "known_errors": ["Against 15 barriers of small molecules on Ru, Rh, Ir and NiAl, derived from measurements (three are those of functionals that match molecular beams, one of them RPBE), the mean absolute error was 0.41 eV (46% of the mean size) in rev-vdW-DF2, 0.50 (55%) in r²SCAN+rVV10, 0.35 (39%) in optB88-vdW and 0.16 (18%) in RPBE. On average rev-vdW-DF2 put the 7 from the gas 0.56 eV (77%) too low, the 5 splittings on the surface 0.29 eV (31%) too low and the 3 recombinations 0.28 eV (22%) too high. In rev-vdW-DF2, 29 differences between them of over 0.2 eV (0.87 on average) were 58% off, and 86% had the right sign. So rev-vdW-DF2 missed our pass mark (0.2 eV and 25%, with differences under 50% off and 85% right in sign). RPBE met it. Trends between faces are barely tested. No measured case had a halogen, a precursor or a large ligand, or was on Mo or a silicide.", "In all 26 whole reactions that were checked against tabulated enthalpies (of metal halides, carbonyls and RuO₄), all four methods put the way from the gaseous precursor to the film too far uphill, by a mean 1.6 to 1.9 eV a molecule (47% to 57% of the mean size). Their spread doesn't show this error, and how it's shared among the steps is unknown.", "A random 162 steps were searched again on PET-MAD alone, about three times as hard and from another seed. In rev-vdW-DF2 its top was over 0.1 eV lower (about 14% of a typical barrier) in 24, and that much higher in 11. Only 10 of the lower ones were converged saddles that lead to the products, and those were at most 0.5 eV lower.", "As a test of the program alone, VASP made r²SCAN+rVV10 single points on the same structures for 1099 steps of smaller fragments without spin. Its barriers differed from our DFT code's by a mean 0.004 eV (0.6% of their mean size), and by at most 0.03."], "outcome": "The top is a saddle that was converged on DFT's forces, with a negative curvature along its mode. DFT relaxations from its two sides gave the structures before and after it. Those could stop at 0.05 eV/Å, so either may be a shelf and no true minimum.", "top_above_the_reactants_eV": {"rev-vdW-DF2": 0.77, "r²SCAN+rVV10": 0.78, "optB88-vdW": 0.75, "RPBE": 0.76, "range": "0.03 eV, 4% of their mean size (0.03 eV without RPBE)"}, "reaction_energy_eV": {"rev-vdW-DF2": -0.01, "r²SCAN+rVV10": 0.05, "optB88-vdW": 0.01, "RPBE": 0.0, "range": "0.06 eV, of values near zero (0.06 eV without RPBE)", "signs": "too near zero to tell"}, "rates": {"about": "By transition-state theory, at kT/h over the highest in free energy of the top and the two sides, with no tunnelling, diffusion or count of equivalent paths. Where two fragments meet, a constant is per site, and is to be multiplied by both coverages. The adsorbate's atoms vibrate harmonically on a rigid slab, with imaginary modes and those under 50 cm⁻¹ raised to that, which understates the entropy of what is loosely bound.", "°C": [200, 300, 400], "forward": {"rev-vdW-DF2_zero_point_change_to_the_top_eV": 0.0, "rev-vdW-DF2_prefactor_over_the_top_at_300_°C_per_s": "1.2e+13", "log10_rate_constant_per_s": {"rev-vdW-DF2": [4.9, 6.4, 7.4], "r²SCAN+rVV10": [4.8, 6.3, 7.3], "optB88-vdW": [5.1, 6.5, 7.5], "RPBE": [4.9, 6.4, 7.4], "range": [0.3, 0.2, 0.2], "range_without_RPBE": [0.3, 0.2, 0.2]}}, "backward": {"rev-vdW-DF2_zero_point_change_to_the_top_eV": 0.03, "rev-vdW-DF2_prefactor_over_the_top_at_300_°C_per_s": "4.2e+12", "log10_rate_constant_per_s": {"rev-vdW-DF2": [4.0, 5.5, 6.5], "r²SCAN+rVV10": [4.5, 5.9, 6.9], "optB88-vdW": [4.4, 5.8, 6.8], "RPBE": [4.2, 5.6, 6.6], "range": [0.5, 0.4, 0.4], "range_without_RPBE": [0.5, 0.4, 0.4]}}}, "in_rev-vdW-DF2": {"apart": {"AlH(CH3)2F*": "Al to 1 Al and 2 Ru; C to 1 Ru; F to 1 Al; H to 1 Al and 2 Ru", "AlH(CH3)2*": "Al to 1 Al and 2 Ru; C to 1 Ru; H to 1 Ru", "F*": "F to 2 Al"}, "along_the_path": {"before": {"eV_against_the_top_on_the_structures_mesh": -0.58, "parting_Al1–F10_Å": 1.81, "bonded": "Al to 1 Al and 2 Ru; C to 1 Ru; F to 1 Al; H to 1 Al and 2 Ru"}, "top": {"eV_against_the_top_on_the_structures_mesh": 0.0, "parting_Al1–F10_Å": 3.14, "bonded": "Al to 1 Al and 2 Ru; C to 1 Ru; F to 1 Al; H to 1 Al and 2 Ru"}, "after": {"eV_against_the_top_on_the_structures_mesh": -0.02, "parting_Al1–F10_Å": 3.72, "bonded": "Al to 1 Al and 2 Ru; C to 1 Ru; F to 1 Al; H to 1 Al and 2 Ru"}}, "at_the_top": {"bonds_to_the_slab_Å": {"Al1–Ru(s)": [2.55, 2.83], "Al1–Al(s)": [2.87], "C6–Ru(s)": [2.52], "F10–Al(s)": [1.76], "H11–Ru(s)": [1.72, 1.79], "H11–Al(s)": [1.8]}, "own_bonds_Å": {"Al1–C2": 1.97, "Al1–C6": 2.01, "Al1–H11": 1.89}, "bader_charge_e": -0.68, "bader_charges_e": {"Al1": 2.08, "C2": -0.71, "C6": -0.74, "F10": -0.87}, "work_function_eV": {"clean": 4.91, "with_it": 4.74}, "d_band_centre_of_the_bonded_atoms_when_clean_eV": -0.83, "largest_move_of_a_slab_atom_Å": 0.19, "wavenumbers_cm-1": "24i 20 49 67 85 101 112 155 198 248 319 466 490 533 593 619 642 698 937 1154 1201 1285 1317 1376 1389 1400 1457 2634 2928 2934 3005 3008 3032", "structure_Å": "Al1 0.00 0.00 2.21; C2 -0.18 -1.18 3.77; H3 -0.16 -2.24 3.49; H4 0.64 -0.99 4.49; H5 -1.13 -0.98 4.28; C6 0.69 1.83 2.67; H7 1.55 1.65 3.33; H8 -0.15 2.26 3.25; H9 1.02 2.70 2.03; F10 -2.48 1.87 1.76; H11 -0.67 0.80 0.63; Al(s) 1.58 -0.70 -0.08; Ru(s) -1.05 -0.75 0.01; Ru(s) 0.74 1.80 0.15; Al(s) -2.02 1.85 0.06"}}, "run_times": ["a search for a fragment's poses with the learned potential PET-MAD (75 atoms): 470 s on 16 vCPUs (Intel Xeon).", "a search for a step's saddles with the learned potential PET-MAD (75 atoms): 1,709 s on 16 vCPUs (AMD EPYC).", "rev-vdW-DF2 search for a saddle and its ends in our DFT code, with the learned potential PET-MAD choosing the steps (75 atoms): 2,397 s on 16 vCPUs (Intel Xeon).", "rev-vdW-DF2 relaxation of a slab in our DFT code (64 atoms): 22 s on 16 vCPUs (AMD EPYC).", "rev-vdW-DF2 single point on a slab in our DFT code, with a search for lower electronic states, 3 runs (64 to 75 atoms): 15 to 615 s each on 16 vCPUs (AMD EPYC, Intel Xeon).", "r²SCAN+rVV10 single point on a slab in our DFT code, with a search for lower electronic states, 2 runs (64 to 75 atoms): 202 to 216 s each on 16 vCPUs (Intel Xeon).", "optB88-vdW single point on a slab in our DFT code, with a search for lower electronic states, 2 runs (64 to 75 atoms): 29 to 32 s each on 16 vCPUs (AMD EPYC).", "RPBE single point on a slab in our DFT code, with a search for lower electronic states, 2 runs (64 to 75 atoms): 24 to 40 s each on 16 vCPUs (AMD EPYC).", "searches for saddles and their ends with a learned potential, and not DFT (75 atoms): 34 s on one shared H100.", "rev-vdW-DF2 force constants of an adsorbate by finite differences in our DFT code, 2 runs (75 atoms): 316 to 412 s each on 16 vCPUs (AMD EPYC)."]}